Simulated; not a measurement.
{"material": "amorphous SiO₂/largely crystalline HfO₂ with an oxide layer of 50% Lu and 50% Yb", "family": "dipole layers between amorphous silica and largely crystalline hafnia", "design": {"dopant": "Lu", "codopant": "Yb", "share": 50}, "added_cations_1e14_per_cm2": {"Lu": 3.63, "Yb": 3.63}, "method": "Learned potentials made this structure. NEP89 quenched the two films, and PET-MAD relaxed them, and then, with every mass set to 25 u, melted the middle of the stack at 5000 K, held it at 3200 K for 4.5 ps, cooled it to 1400 K in 9 ps and then to 100 K, and relaxed it. r²SCAN in VASP at 420 eV (PAW, Γ point, dipole correction) then relaxed it for up to 12 steps, towards 0.12 eV/Å. Atoms tagged 0 stayed where the potentials put them, and those tagged 2 moved as one body. A threshold shift is the vacuum step of a blank, which is the same stack with a layer of HfO₂, less this stack's. The learned potential is poor for open 4f shells, so it melted Lu in place of Yb, and only the DFT relaxation tells the two apart. There Yb is trivalent, with its 4f electrons held in the core, so their levels are left out of the gap. Our DFT code has no PAW file of Eu, Gd or Yb with 4f in the core, so VASP calculated these cells. The undoped ones are our DFT code's.", "check_against_measurements": "This method missed its check: for six elements, differences between mean shifts were 0.32 V off, where 0.25 was allowed and predicting no change gives 0.44. That supports a large change's direction, and not its size. The other quantities are unchecked. No measured shift was compared for Lu. No measured shift was compared for Yb.", "limits": "There is no silicon channel, gate metal or fixed charge, and the layer was put at the interface by hand. The potentials have no explicit long-range electrostatics. PET-MAD's energies favour large dipoles more than r²SCAN's do, so it probably exaggerates differences between layers. The slab's free faces can set its gap. The melt's height is fixed by an assumed volume for each oxide, which the added thickness mostly repeats.", "note": "This is one small glass. Its step scatters from glass to glass by 0.6 to 1.2 V, depending on the layer, so only the mean of many is a prediction. A state's shares are of its weight inside VASP's PAW spheres, and another division would give other shares.", "zero_of_the_shifts": "The blank only adds HfO₂ to HfO₂, which should shift nothing, yet its vacuum step lies 0.26 ± 0.05 V from that of the stack with no layer, for an unknown cause. So the zero of these shifts is unsure by about that much, and those from the blank were mostly more negative than the measured ones.", "threshold_shift_of_all_cells_V": {"mean": -0.288, "standard_error": 0.083, "cells": 128, "mean_from_the_stack_with_no_layer": -0.023}, "r2SCAN": {"vacuum_step_hafnia_less_silica_eV": -1.609, "slab_gap_eV": 4.019, "highest_filled_state_shares": {"O": 0.87, "Si": 0.0, "Hf": 0.04, "Yb": 0.08, "Lu": 0.01}, "lowest_empty_state_shares": {"O": 0.15, "Si": 0.0, "Hf": 0.85, "Yb": 0.0, "Lu": 0.0}, "threshold_shift_V": 0.181, "largest_force_left_eV_per_angstrom": 0.234, "dopants": {"Lu": {"effective_coordination_number": 5.15, "oxygen_bond_angstrom": 2.182, "share_of_its_oxygens_on_Si": 0.26, "share_of_its_oxygens_on_Hf": 0.63}, "Yb": {"effective_coordination_number": 5.15, "oxygen_bond_angstrom": 2.183, "share_of_its_oxygens_on_Si": 0.43, "share_of_its_oxygens_on_Hf": 0.61}}, "Si_O_Si_bridges": 40, "oxygens_on_one_Si": 16, "O_O_bonds": 0}, "structure_from_the_learned_potentials": {"cell_angstrom": [10.5, 10.5, 29.0], "elements": "O Si Si Si O O O Si O O O Si Si O Si O Si Si Si O Si O O Si O O O Si Si O O O O O Si O O Si O O Si O O O O Si O O Si O O O O Si O Si O O O Si Si O O Si O O O O O O O O O O O O O O O Hf O O O Hf O O O Hf O O Hf O Hf O O O O Hf O O O Hf O O Hf O O Hf Hf Hf O O O Hf O Hf O O O O O Hf Hf Hf Hf O O O Hf Hf O O Hf O O O Hf Hf Hf O Hf O O O O Yb Yb O O O Lu O Lu Lu Yb O O Yb O O O O O Lu", "tags": "00111100000110111001000110100110001110100111110011010100111110001101111012212111111212121221211121122221122121122121221212122111122212221121222111111111111111111111", "positions_angstrom": [[3.377, 3.662, 5.846], [4.443, 4.417, 6.83], [7.292, 6.74, 8.946], [4.586, 2.197, 13.246], [8.196, 6.241, 15.972], [2.605, 7.339, 12.327], [4.053, 10.207, 8.295], [3.452, 9.07, 7.292], [10.32, 10.194, 5.66], [0.429, 7.787, 6.943], [9.6, 4.135, 7.158], [9.716, 10.11, 15.378], [5.259, 0.286, 9.159], [0.727, 4.237, 5.203], [3.97, 4.084, 15.352], [5.215, 3.119, 14.53], [1.652, 6.555, 11.284], [1.226, 7.245, 8.292], [0.24, 4.218, 8.276], [3.164, 8.77, 14.607], [5.361, 7.169, 6.775], [0.87, 9.965, 8.115], [9.397, 2.346, 5.169], [6.218, 5.246, 11.448], [0.714, 1.318, 9.958], [4.699, 8.564, 6.388], [5.927, 1.307, 12.775], [9.644, 3.925, 5.571], [10.428, 0.563, 8.79], [9.025, 1.111, 15.365], [9.147, 10.425, 9.494], [4.219, 6.012, 6.708], [7.773, 5.666, 7.802], [6.551, 6.678, 5.783], [2.761, 3.667, 11.369], [3.468, 1.164, 13.636], [10.302, 3.772, 9.758], [0.819, 9.331, 6.615], [7.731, 3.448, 15.93], [2.749, 7.837, 8.13], [1.814, 3.294, 6.049], [8.202, 8.039, 9.328], [3.896, 3.48, 12.516], [0.691, 10.002, 14.633], [3.339, 5.322, 14.519], [1.716, 8.83, 15.304], [6.019, 4.172, 6.438], [0.948, 5.666, 8.388], [7.83, 9.571, 9.763], [6.646, 10.059, 8.773], [9.992, 1.498, 7.537], [0.411, 5.972, 12.203], [1.41, 1.772, 5.639], [4.729, 3.13, 9.545], [2.364, 9.515, 6.164], [7.235, 5.285, 6.293], [0.965, 7.444, 15.395], [5.515, 1.867, 8.935], [1.112, 7.439, 9.982], [0.144, 2.533, 10.836], [5.895, 10.323, 11.963], [4.112, 3.984, 8.355], [5.928, 7.349, 8.302], [10.37, 1.303, 5.955], [7.226, 5.963, 10.366], [3.357, 2.657, 10.256], [1.483, 3.366, 7.647], [5.361, 9.156, 12.896], [8.622, 9.017, 14.913], [9.339, 2.498, 11.716], [5.654, 3.989, 10.556], [8.346, 4.826, 5.176], [5.174, 6.239, 12.106], [3.238, 5.307, 22.013], [10.237, 0.056, 22.01], [9.999, 9.932, 19.512], [6.736, 7.834, 21.823], [6.964, 4.537, 18.894], [4.632, 3.686, 19.273], [3.189, 7.623, 19.692], [5.048, 6.587, 20.154], [1.397, 1.303, 20.166], [0.904, 4.688, 16.383], [10.238, 3.833, 23.399], [4.581, 8.845, 18.879], [8.486, 2.539, 23.77], [10.482, 1.74, 17.886], [1.487, 1.169, 22.293], [8.342, 8.248, 18.275], [4.986, 7.791, 23.779], [3.238, 3.831, 23.396], [1.719, 8.9, 19.36], [4.989, 1.168, 22.293], [9.816, 4.274, 18.525], [1.412, 6.542, 20.213], [2.941, 3.018, 15.919], [3.236, 2.58, 21.81], [5.202, 0.138, 18.185], [3.113, 0.982, 18.223], [1.491, 4.979, 23.83], [3.237, 0.053, 22.007], [8.487, 6.425, 22.31], [1.486, 2.539, 23.764], [6.775, 9.951, 19.49], [4.328, 7.561, 13.418], [8.488, 10.236, 23.827], [10.238, 5.309, 22.018], [6.69, 8.011, 19.597], [10.236, 9.088, 23.406], [1.248, 5.33, 18.179], [3.178, 6.174, 18.212], [4.987, 2.538, 23.765], [10.23, 2.584, 21.812], [10.342, 2.705, 19.634], [4.988, 4.978, 23.829], [7.267, 8.052, 16.016], [10.228, 7.835, 21.824], [8.484, 7.792, 23.785], [7.224, 4.774, 12.68], [6.736, 2.582, 21.811], [6.741, 1.687, 17.959], [8.487, 1.172, 22.296], [6.611, 2.746, 19.646], [4.989, 6.42, 22.307], [6.739, 3.831, 23.398], [6.799, 9.895, 16.806], [5.009, 1.33, 20.099], [1.713, 3.746, 19.397], [1.132, 10.492, 18.289], [3.237, 9.087, 23.402], [6.739, 5.307, 22.015], [1.488, 10.234, 23.824], [10.217, 7.972, 19.688], [4.986, 10.234, 23.825], [1.484, 7.792, 23.777], [8.489, 4.98, 23.831], [5.116, 5.39, 18.31], [3.171, 2.366, 19.685], [6.737, 9.086, 23.405], [6.332, 6.94, 17.827], [1.487, 6.421, 22.307], [6.738, 0.054, 22.01], [3.235, 7.832, 21.822], [8.455, 6.802, 20.213], [8.479, 1.85, 20.028], [6.824, 5.055, 14.861], [1.151, 5.655, 14.429], [1.32, 3.086, 11.827], [2.123, 9.664, 16.685], [7.335, 9.874, 11.294], [9.319, 4.509, 12.291], [9.949, 4.279, 14.21], [8.47, 5.911, 18.052], [9.805, 3.186, 16.029], [8.419, 0.042, 18.262], [10.087, 9.872, 16.953], [5.914, 7.164, 14.828], [3.008, 0.926, 15.615], [10.47, 6.824, 18.087], [4.891, 0.055, 10.713], [2.526, 5.184, 10.86], [5.076, 4.729, 16.393], [4.894, 0.798, 16.279], [6.812, 1.542, 15.704]]}, "structure_after_r2SCAN": {"cell_angstrom": [10.5, 10.5, 29.0], "elements": "O Si Si Si O O O Si O O O Si Si O Si O Si Si Si O Si O O Si O O O Si Si O O O O O Si O O Si O O Si O O O O Si O O Si O O O O Si O Si O O O Si Si O O Si O O O O O O O O O O O O O O O Hf O O O Hf O O O Hf O O Hf O Hf O O O O Hf O O O Hf O O Hf O O Hf Hf Hf O O O Hf O Hf O O O O O Hf Hf Hf Hf O O O Hf Hf O O Hf O O O Hf Hf Hf O Hf O O O O Yb Yb O O O Lu O Lu Lu Yb O O Yb O O O O O Lu", "tags": "00111100000110111001000110100110001110100111110011010100111110001101111012212111111212121221211121122221122121122121221212122111122212221121222111111111111111111111", "positions_angstrom": [[3.377, 3.662, 5.846], [4.443, 4.417, 6.83], [7.27, 6.721, 8.965], [4.446, 2.166, 13.165], [7.8, 6.225, 15.977], [2.375, 7.317, 12.34], [4.053, 10.207, 8.295], [3.452, 9.07, 7.292], [10.32, 10.194, 5.66], [0.429, 7.787, 6.943], [9.6, 4.135, 7.158], [9.328, 10.068, 15.303], [5.241, 0.282, 9.18], [0.727, 4.237, 5.203], [3.641, 3.99, 15.261], [4.964, 3.061, 14.515], [1.458, 6.534, 11.271], [1.226, 7.245, 8.292], [0.24, 4.218, 8.276], [2.836, 8.865, 14.483], [5.361, 7.169, 6.775], [0.87, 9.965, 8.115], [9.397, 2.346, 5.169], [6.031, 5.305, 11.447], [0.643, 1.334, 9.993], [4.699, 8.564, 6.388], [5.836, 1.3, 12.795], [9.644, 3.925, 5.571], [10.428, 0.563, 8.79], [8.649, 1.079, 15.324], [9.137, 10.394, 9.47], [4.219, 6.012, 6.708], [7.773, 5.666, 7.802], [6.551, 6.678, 5.783], [2.623, 3.668, 11.356], [3.32, 1.105, 13.429], [10.274, 3.782, 9.748], [0.819, 9.331, 6.615], [7.406, 3.419, 15.902], [2.749, 7.837, 8.13], [1.814, 3.294, 6.049], [8.169, 8.01, 9.399], [3.796, 3.485, 12.466], [0.276, 9.917, 14.509], [3.054, 5.24, 14.419], [1.37, 8.802, 15.177], [6.019, 4.172, 6.438], [0.948, 5.666, 8.388], [7.817, 9.562, 9.795], [6.633, 10.061, 8.806], [9.992, 1.498, 7.537], [0.181, 5.934, 12.135], [1.41, 1.772, 5.639], [4.637, 3.123, 9.569], [2.364, 9.515, 6.164], [7.235, 5.285, 6.293], [0.731, 7.366, 15.292], [5.459, 1.871, 8.991], [1.018, 7.456, 9.959], [0.036, 2.552, 10.848], [5.834, 10.307, 11.984], [4.112, 3.984, 8.355], [5.928, 7.349, 8.302], [10.37, 1.303, 5.955], [7.132, 5.93, 10.38], [3.224, 2.677, 10.222], [1.483, 3.366, 7.647], [5.243, 9.162, 12.918], [8.208, 8.985, 14.865], [9.176, 2.54, 11.649], [5.517, 4.012, 10.588], [8.346, 4.826, 5.176], [4.979, 6.344, 12.031], [2.804, 5.317, 21.907], [9.803, 0.066, 21.904], [9.614, 9.907, 19.417], [6.303, 7.844, 21.717], [6.535, 4.512, 18.852], [4.205, 3.646, 19.18], [2.772, 7.604, 19.59], [4.616, 6.574, 20.074], [0.976, 1.285, 20.076], [0.592, 4.617, 16.325], [9.804, 3.843, 23.293], [4.169, 8.827, 18.8], [8.052, 2.549, 23.664], [10.047, 1.692, 17.808], [1.054, 1.18, 22.187], [7.917, 8.229, 18.195], [4.553, 7.802, 23.673], [2.804, 3.841, 23.29], [1.296, 8.839, 19.184], [4.555, 1.178, 22.187], [9.406, 4.225, 18.411], [0.992, 6.535, 20.129], [2.567, 2.894, 15.67], [2.802, 2.59, 21.704], [4.79, 0.115, 18.1], [2.709, 0.947, 18.152], [1.058, 4.989, 23.724], [2.804, 0.063, 21.901], [8.054, 6.435, 22.204], [1.053, 2.549, 23.658], [6.356, 9.936, 19.401], [4.108, 7.622, 13.379], [8.054, 10.246, 23.721], [9.804, 5.319, 21.912], [6.267, 8.006, 19.509], [9.803, 9.098, 23.3], [0.836, 5.303, 18.11], [2.762, 6.134, 18.162], [4.554, 2.548, 23.659], [9.796, 2.594, 21.706], [9.928, 2.671, 19.532], [4.554, 4.988, 23.723], [6.89, 8.034, 16.012], [9.795, 7.846, 21.718], [8.051, 7.803, 23.679], [6.969, 4.812, 12.714], [6.302, 2.592, 21.704], [6.329, 1.668, 17.885], [8.053, 1.182, 22.19], [6.178, 2.716, 19.558], [4.556, 6.43, 22.201], [6.305, 3.841, 23.292], [6.389, 9.868, 16.747], [4.585, 1.314, 20.015], [1.287, 3.704, 19.298], [0.748, 10.466, 18.169], [2.804, 9.097, 23.296], [6.306, 5.317, 21.909], [1.055, 10.244, 23.718], [9.807, 7.957, 19.585], [4.553, 10.244, 23.719], [1.051, 7.802, 23.671], [8.056, 4.99, 23.725], [4.696, 5.362, 18.256], [2.749, 2.336, 19.592], [6.304, 9.096, 23.299], [5.913, 6.9, 17.774], [1.054, 6.432, 22.201], [6.305, 0.064, 21.904], [2.802, 7.842, 21.716], [8.029, 6.785, 20.124], [8.056, 1.825, 19.945], [6.472, 5.031, 14.864], [0.891, 5.548, 14.373], [1.206, 3.068, 11.872], [1.736, 9.675, 16.549], [7.286, 9.863, 11.326], [9.044, 4.529, 12.232], [9.642, 4.226, 14.142], [8.049, 5.854, 18.034], [9.459, 3.155, 15.969], [8.023, 0.027, 18.198], [9.704, 9.818, 16.874], [5.525, 7.128, 14.832], [2.698, 0.798, 15.361], [10.025, 6.758, 18.022], [4.846, 0.033, 10.724], [2.356, 5.179, 10.857], [4.669, 4.647, 16.37], [4.521, 0.796, 16.207], [6.445, 1.539, 15.672]]}, "run_times": ["melt and quench of 2 cells with the learned potential PET-MAD, 64 runs (164 atoms): 2,031 to 5,452 s each on 4 vCPUs (AMD EPYC, Intel Xeon).", "r²SCAN relaxation in VASP, 128 runs (164 atoms): 2,058 to 8,592 s each on 16 vCPUs (AMD EPYC, Intel Xeon).", "HSE06 single point in VASP, 4 runs (164 atoms): 1,301 to 2,022 s each on 16 vCPUs (AMD EPYC, Intel Xeon)."]}